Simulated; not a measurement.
{"property": "migration barrier of a dopant or an impurity", "host": "ZnSe", "host_structure": "zinc-blende", "guest": "Ti", "defect": "interstitial Ti", "charge": 1, "unpaired_electrons": 3, "choice_of_charge": "A rough first look in r²SCAN tried the charges +4, +3, +2, +1 and 0, and set aside 0, for which it had no lowest form that held its carriers. This one was taken as the lowest of the rest over part of the gap. It needn't be the stable one at a given Fermi level.", "definition": "The highest point of the lowest path that was found on which the guest can travel without end in at least one direction, counted from the defect's lowest form (a form is a relaxed local minimum), at a fixed charge and spin. As for diffusion in equilibrium, the path needn't pass through that form, though a guest that starts there has to get out of it first. The guest may take a host atom's site while that atom stays beside it (within 3.3 Å for the lowest form, unless the path has a lower one, and about 4.7 Å on the way, or 0.3 Å more in the larger cell). It leaves out the energy to form the defect, and any trapping at others.", "method": "Plane-wave PAW DFT in our DFT code, on the host's r²SCAN lattice, with the supercell fixed and all atoms free. Forms were relaxed from many starts and joined by climbing-image elastic bands, in r²SCAN at 420 eV, in 64 sites with 2×2×2 k-points. The search then went on from its low forms and hops in 128 sites with one mean-value k-point. In all it took 133 relaxations and 52 bands in r²SCAN. r²SCAN's barrier is from single points on the deciding structures, at 520 eV with 2×2×2 k-points. HSE06's adds to each of those the change from r²SCAN to HSE06 in the 64-site cell, where both relaxed the forms and the bands. HSE06 had no search of its own. The number of unpaired electrons was held, and a path on which it changes could be lower. A charged cell has a uniform background, and no correction, which would nearly cancel in a barrier. There is no zero-point, thermal, spin–orbit or added dispersion term.", "known_errors": "Against measured barriers of interstitials, r²SCAN missed 13 in covalent semiconductors, mostly silicon, by 0.11 eV on average (at worst 0.75 too low); 5 of H, Li and He in TiO₂, SnO₂ and In₂O₃ by 0.42 eV on average (at worst 1.15 too low); and 10 loosely measured ones, most in nitrides, by 0.43 eV on average (at worst 1.15 too low). HSE06 did about as well. None was of a halogen or in HfO₂, ZrO₂ or Al₂O₃, and a measured barrier can include trapping or be along a harder direction. The search can miss a lower form or path. A second one, with other random starts and twice the effort, moved 3 of 97 barriers by over 0.1 eV. VASP, on the same structures, came within 0.02 eV of 18 r²SCAN barriers of closed-shell defects in hosts with a gap, on average, and 0.11 at worst.", "doubts": ["Some of these results are doubtful; see the notes after them."], "migration_barrier_eV": {"r2SCAN": 1.47, "HSE06": 1.68}, "r2SCAN_barrier_is_for_travel": "in all three dimensions", "directions": {"about": "These are r²SCAN's as relaxed, and those by extent count from form A. Directions and planes are in the conventional cell, and stand for their equivalents, which together may span more dimensions than one path does. All but the lowest had a lighter search, and so are upper bounds.", "r2SCAN_barriers_by_extent_of_travel_eV": {"in all three dimensions": 1.47}}, "path": {"about": "Structures and energies here are r²SCAN's as relaxed, before the final single points, and energies count from form A. A letter stands for all of a form's copies by symmetry, and a hop may be taken either way. Up to five of the lowest forms are listed, with those on the path. Other atoms than those named may lie well off their sites.", "forms": {"A": {"r2SCAN_energy_eV": 0.0, "is": "Ti between the sites. Nearest to the guest are 4 Zn at 2.67 to 2.68 Å and 6 Se at 2.83 Å."}, "B": {"r2SCAN_energy_eV": 0.89, "is": "Ti on a site of Zn, with a displaced Zn atom 2.7 Å from it. Nearest to the guest are 4 Se at 2.57 to 2.58 Å and 1 Zn at 2.70 Å."}, "C": {"r2SCAN_energy_eV": 0.92, "is": "Ti between the sites. Nearest to the guest are 4 Se at 2.53 to 2.69 Å, 3 Zn at 2.75 to 2.76 Å and 2 Zn at 3.15 to 3.17 Å."}, "D": {"r2SCAN_energy_eV": 1.21, "is": "Ti on a site of Zn, with a displaced Zn atom 2.8 Å from it. Nearest to the guest are 4 Se at 2.54 to 2.61 Å and 1 Zn at 2.83 Å."}}, "hops": [{"hop": 1, "between": ["A", "C"], "largest_moves": "Ti by 2.6 Å", "r2SCAN_energies_along_it_eV": [0.0, 0.58, 1.47, 1.17, 0.93, 0.95, 0.92], "is_the_highest": true, "its_moments_or_occupations_change_on_the_way": true}], "a_sequence_of_hops_that_repeats": [1, 1], "at_the_highest_saddle": "Nearest to the guest are 3 Se at 2.50 to 2.64 Å, 1 Zn at 2.51 Å and 2 Zn at 2.83 Å.", "in_HSE06": "Its value is from another path than this one, which comes close in r²SCAN."}, "other_spins_with_energies_over_this_lowest_form": [{"unpaired_electrons": 1, "lowest_form_eV": {"r2SCAN": 0.54}, "top_of_its_path_eV": {"r2SCAN": 1.28}}], "r2SCAN_as_relaxed_by_sites_in_the_supercell_eV": {"64": 1.49, "128": 1.47, "64, for the larger cell's form and saddle": 1.49}, "structures": {"about": "The cells are the host's r²SCAN ones. The atoms are those within 4.5 Å of the guest, in Å from it, as r²SCAN relaxed them. The saddle needn't lie beside the lowest form.", "space_group": "F-43m (216)", "conventional_cell_ang": [[5.666, 0.0, 0.0], [0.0, 5.666, 0.0], [0.0, 0.0, 5.666]], "supercell_ang": [[0.0, 11.332, 11.332], [11.332, 0.0, 11.332], [11.332, 11.332, 0.0]], "lowest_form": ["Ti 0.00 0.00 0.00", "Zn -1.55 -1.54 1.54", "Zn -1.55 1.54 -1.55", "Zn 1.55 1.55 1.55", "Zn 1.55 -1.55 -1.55", "Se 0.01 0.00 2.83", "Se -2.83 0.00 0.00", "Se 0.01 -2.83 0.00", "Se 0.00 2.83 0.00", "Se 0.01 0.00 -2.83", "Se 2.83 0.00 0.00"], "highest_saddle": ["Ti 0.00 0.00 0.00", "Se 2.24 1.06 -0.30", "Se -1.05 -2.24 -0.31", "Zn 0.77 -0.81 -2.25", "Se -0.82 0.83 2.37", "Zn -2.52 -0.72 1.07", "Zn 0.73 2.52 1.08", "Se -0.81 0.80 -3.21", "Zn -2.22 2.22 -1.75", "Se 1.97 -1.97 2.36", "Zn 3.50 -0.55 1.04", "Zn 0.56 -3.51 1.04", "Se -0.81 3.70 -0.40", "Se -3.71 0.81 -0.40", "Zn 0.59 -0.59 3.85"]}, "notes_on_the_results": {"doubts": ["The search reached its limit of time before it had tried every likely hop, so a lower path is likelier than usual.", "If the spin changes on the way, to 1 unpaired electrons, the barrier in r²SCAN could be as low as 1.28 eV. The crossing between the spins wasn't calculated."]}, "warnings_in_any_run_including_those_set_aside": {"cutoff_below_recommended": "The cutoff of 420 eV is below the recommended 500 eV.", "changed_orbitals": "An atom's p, d or f electrons moved to other orbitals or atoms between two SCF runs.", "neb_electronic_states": "The barrier may be based on energies from two different electronic states.", "neb_end_point": "The first end point has a residual force of 0.226 eV/Å, so the barrier from this end point is underestimated.", "changed_spin": "The magnetic moment of an atom or the cell changed by 0.4 Bohr magnetons between two SCF runs."}, "run_times": ["a first look at one charge, with several r²SCAN relaxations side by side, in our DFT code (65 atoms): 2,678 s on 16 vCPUs (AMD EPYC).", "a stretch of the search, which is many r²SCAN relaxations and elastic bands, in our DFT code, 13 runs (65 to 129 atoms): 2,147 to 8,447 s each on 32 vCPUs (AMD EPYC, Intel Xeon).", "r²SCAN single point, in our DFT code, 6 runs (65 atoms): 73 to 187 s each on 16 vCPUs (AMD EPYC, Intel Xeon).", "r²SCAN single point, at the higher cutoff and on the finer mesh, in our DFT code, 6 runs (129 atoms): 433 to 1,610 s each on 16 vCPUs (AMD EPYC, Intel Xeon).", "relaxations in r²SCAN and then in HSE06, in our DFT code, 3 runs (65 atoms): 716 to 1,159 s each on 16 vCPUs (AMD EPYC, Intel Xeon).", "elastic bands in r²SCAN and then in HSE06, with their ends' relaxations, in our DFT code, 6 runs (65 atoms): 1,625 to 7,173 s each on 32 vCPUs (AMD EPYC, Intel Xeon).", "HSE06 single point, in our DFT code (65 atoms): 1,353 s on 16 vCPUs (AMD EPYC).", "relaxations in r²SCAN and then in HSE06, in our DFT code, 2 runs (65 atoms): 1,550 to 2,034 s each on 32 vCPUs (Intel Xeon)."]}